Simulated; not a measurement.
{"formula": "Ga3AlN4", "space_group": "Pm", "property": "lattice thermal conductivity", "of": {"temperature_K": 600}, "method": {"name": "the phonons' Boltzmann equation with three-phonon, four-phonon and isotope scattering, and wave-like tunnelling between branches, on forces from r²SCAN", "program": "The DFT code, phono3py 4.13 and FourPhonon 1.3, with our own scripts for the force constants", "known_error": "In our test of r²SCAN near 300 K on 44 crystals that are bonded in three dimensions, it lay typically 13% above single crystals' measured values and 50% above polycrystals', and one in ten was off by a factor of 2."}, "notes": ["Ga and Al are ordered here on sites with like surroundings, over which a real sample may mix them at random. The conductivity is the ordered model's. Scattering by disorder is left out, so the disordered alloy's may be several times lower, above all where it mixes unlike masses.", "The conductivity is a mean over directions, for the perfect lattice as it is at 0 K, whether or not that survives to this temperature.", "The force constants were fitted to the forces in 178 randomly displaced supercells, with Born charges found by perturbation theory with r²SCAN.", "The strongest bonds set the cubic forces' share, which says little of a loosely held atom.", "The carriers' medians are weighted by the heat that each mode carries, and that of the free path needn't be the product of the other two. These medians follow whichever modes still carry the heat, so more scattering can raise them.", "Branches are counted from the lowest at each wavevector.", "The phonons' mesh has 1,377 wavevectors, and a listed mode's share of the heat is that of all its equivalent wavevectors together. The modes nearest Γ also stand for the longer waves that the mesh misses, so their shares, and those of the lowest frequencies, depend on the mesh.", "The grains' walls are taken to scatter every phonon.", "Wavevectors q are in the reciprocal axes of the conventional cell.", "The remaining notes are on the crystal's structure and ground state.", "The gap in r²SCAN is typically 20 to 30% too narrow, by our tests."], "structure": {"cell": {"a": 5.139, "b": 3.163, "c": 5.477, "beta": 90.04}, "sites": [["Ga", "1a", 0, 0, 0], ["Ga", "1a", 0.4994, 0, 0.6653], ["Ga", "1b", 0.0001, 0.5, 0.4964], ["Al", "1b", 0.4987, 0.5, 0.1642], ["N", "1a", 0.3819, 0, 0.0055], ["N", "1a", 0.879, 0, 0.6653], ["N", "1b", 0.3798, 0.5, 0.4909], ["N", "1b", 0.8675, 0.5, 0.1642]], "relaxed_in": "r²SCAN", "starting_structure": "a calculated one from the Materials Project"}, "values": {"conductivity_W_per_m_K": 56, "conductivity_by_axis_W_per_m_K": {"a": 50, "b": 66, "c": 52}, "isotopically_pure_conductivity_W_per_m_K": 58, "conductivity_in_100_nm_grains_W_per_m_K": 22, "lattice_thermal_diffusivity_mm2_per_s": 17, "isochoric_heat_capacity_MJ_per_m3_K": 3.33, "heat_carriers": {"median_free_path_nm": 200, "median_speed_km_per_s": 4.3, "median_lifetime_ps": 43, "percent_of_heat_capacity_that_carries_half_the_heat": 0.84}, "frequency_below_which_heat_is_carried_cm-1": {"50%": 93, "90%": 202}, "percent_of_heat_by_frequency_cm-1": {"0 to 50": 16, "50 to 100": 37, "100 to 150": 25, "150 to 200": 12, "200 to 250": 4, "250 to 300": 3, "over 300": 3}, "percent_of_heat_by_branch": {"1": 29, "2": 29, "3": 25, "4": 3, "5": 2, "6": 3, "7 to 24": 8}, "modes_that_carry_the_most_heat": [{"branch": 3, "at": "q = (0, 1/17, 0)", "equivalent_wavevectors": 2, "frequency_cm-1": 51, "speed_km_per_s": 8.0, "lifetime_ps": 200, "percent_of_heat": 2.6}, {"branch": 3, "at": "q = (0, 0, 1/9)", "equivalent_wavevectors": 2, "frequency_cm-1": 54, "speed_km_per_s": 8.0, "lifetime_ps": 150, "percent_of_heat": 2.2}, {"branch": 3, "at": "q = (0, 1/17, 1/9)", "equivalent_wavevectors": 4, "frequency_cm-1": 74, "speed_km_per_s": 7.8, "lifetime_ps": 94, "percent_of_heat": 2.2}, {"branch": 2, "at": "q = (0, 1/17, 0)", "equivalent_wavevectors": 2, "frequency_cm-1": 29, "speed_km_per_s": 4.7, "lifetime_ps": 460, "percent_of_heat": 2.0}, {"branch": 3, "at": "q = (1/9, 1/17, 0)", "equivalent_wavevectors": 4, "frequency_cm-1": 74, "speed_km_per_s": 7.6, "lifetime_ps": 84, "percent_of_heat": 1.9}, {"branch": 2, "at": "q = (0, 0, 1/9)", "equivalent_wavevectors": 2, "frequency_cm-1": 31, "speed_km_per_s": 4.5, "lifetime_ps": 400, "percent_of_heat": 1.9}, {"branch": 2, "at": "q = (1/9, 0, 0)", "equivalent_wavevectors": 2, "frequency_cm-1": 31, "speed_km_per_s": 4.2, "lifetime_ps": 380, "percent_of_heat": 1.7}, {"branch": 1, "at": "q = (1/9, 1/17, 0)", "equivalent_wavevectors": 4, "frequency_cm-1": 42, "speed_km_per_s": 4.5, "lifetime_ps": 190, "percent_of_heat": 1.5}], "heat_capacity_weighted_anharmonic_linewidth_percent_of_frequency": 0.73, "cubic_forces_at_classical_thermal_displacements_percent_of_harmonic": 19, "four_phonon_percent_of_heat_carrying_phonons_scattering": 7, "tunnelling_percent_of_conductivity": 0}, "ground_state": {"method": "r²SCAN", "program": "dft", "energy_above_hull_meV_per_atom": 4, "magnetic_order": "none"}, "notes_on_the_results": {"notes": ["The conductivity would be 7% higher without four-phonon scattering, and 1% lower in the relaxation-time approximation.", "Our own correction for the longest sound waves, which phono3py's mesh samples poorly, gives 13% of the conductivity.", "A separate calculation of its harmonic spectrum, by frozen waves, found no imaginary mode at its own wavevectors.", "The remaining notes are on the crystal's structure and ground state.", "An estimate puts this formula's other structure higher. It rests on a stored DFT result in the DFT code's r²SCAN."]}, "run_times": {"this_property": ["Drawing of randomly displaced supercells: 1 s on 4 vCPUs (AMD EPYC).", "r²SCAN single point, 181 runs: from 3 s (24 atoms, 2×2×2 k-mesh) to 42 s (40 atoms, 3×3×3 k-mesh) on 4 vCPUs, summing to 34 min.", "r²SCAN single point (32 atoms, 12 k-points): 3 s on one H100 GPU.", "r²SCAN DFPT permittivity and Born charges with their ground state (8 atoms, 168 k-points, further k-points of its own for the field's response): 1.9 min on 4 vCPUs (AMD EPYC 7571).", "phono3py and FourPhonon, phonon Boltzmann transport with three-phonon scattering and randomly sampled four-phonon processes, after a fit of force constants to given forces (8 atoms, 1,377 three-phonon q-points): 5.8 min on 16 vCPUs (AMD EPYC).", "Together these used 3.9 vCPU-hours and 3 s of an H100."]}}